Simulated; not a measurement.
{"formula": "CoGa3", "space_group": "P4_2/mnm", "property": "Seebeck coefficient against doping and temperature", "of": {"carriers": "holes"}, "method": {"name": "Boltzmann equation at a constant relaxation time, on r²SCAN's bands with spin–orbit coupling", "program": "The DFT code and BoltzTraP2 26.3.1", "known_error": "In our tests on six undoped semimetals at 300 K, it had the wrong sign in four, and missed the measured coefficients by 9 to 177 μV/K. In later tests with the DFT code on ScAs and WSi₂, whose bands overlap by over 1 eV, it had the right signs, and missed their small coefficients by up to 7 μV/K. Our only test on a doped crystal whose bands overlap by over 0.1 eV in r²SCAN was Cu₃SbSe₄, which is really a semiconductor, and there it missed measured coefficients by up to 340 μV/K."}, "notes": ["BoltzTraP2 interpolated the bands from 637 k-points that symmetry leaves distinct, and misses further points near the edges by about 5 meV.", "Each mass is that of one parabolic band with as many holes and the same conductivity or Seebeck coefficient. Those are of the holes alone, and count the undoped crystal's own among them.", "The values without an axis are for grains of all orientations side by side.", "While one sign of carrier conducts, the coefficient depends on how the relaxation time changes with energy, and not on its length. The second set of values has scattering in proportion to the density of states, which in doped crystals missed measurements by more, nearly always falling short, and sometimes had the wrong sign. Among undoped semimetals it had the measured sign in CoSi, NbP, NbAs, TaAs and ScAs, but on r²SCAN's bands not in Fe₂VAl.", "Doping only moves the Fermi level in the static crystal's bands, which is crude at 10²¹ per cm³. Phonon drag and polarons are left out, and whether the crystal can be so doped or so heated isn't calculated."], "caution": "Some of these results are doubtful; see the notes after them.", "values": {"net_doping_per_cm3": [1e+18, 1e+19, 1e+20, 1e+21], "seebeck_coefficient_microvolt_per_K": {"300 K": [-6, -6, -6, -8], "600 K": [-16, -16, -16, -18], "900 K": [-31, -31, -31, -33]}, "seebeck_coefficient_with_scattering_by_density_of_states_microvolt_per_K": {"300 K": [-19, -19, -20, -27], "600 K": [-34, -34, -36, -48], "900 K": [-40, -40, -41, -57]}, "seebeck_coefficient_by_axis_microvolt_per_K": {"a": {"300 K": [-13, -13, -14, -17], "600 K": [-28, -28, -28, -33], "900 K": [-42, -42, -43, -47]}, "c": {"300 K": [8, 8, 8, 4], "600 K": [6, 6, 6, 3], "900 K": [-11, -10, -10, -9]}}, "conductivity_over_relaxation_time_1e18_per_ohm_m_s": {"300 K": [130, 130, 130, 120], "600 K": [130, 130, 130, 120], "900 K": [130, 130, 130, 120]}, "conductivity_over_relaxation_time_by_axis_1e18_per_ohm_m_s": {"a": {"300 K": [120, 120, 120, 100], "600 K": [120, 120, 120, 110], "900 K": [120, 120, 120, 110]}, "c": {"300 K": [140, 140, 140, 150], "600 K": [140, 140, 140, 140], "900 K": [140, 140, 140, 140]}}, "undoped_seebeck_coefficient_microvolt_per_K": {"300 K": -5, "600 K": -16, "900 K": -31}, "undoped_seebeck_coefficient_with_scattering_by_density_of_states_microvolt_per_K": {"300 K": -19, "600 K": -34, "900 K": -40}, "undoped_seebeck_coefficient_by_axis_microvolt_per_K": {"a": {"300 K": -13, "600 K": -28, "900 K": -42}, "c": {"300 K": 8, "600 K": 6, "900 K": -11}}, "undoped_conductivity_over_relaxation_time_1e18_per_ohm_m_s": {"300 K": 130, "600 K": 130, "900 K": 130}, "undoped_conductivity_over_relaxation_time_by_axis_1e18_per_ohm_m_s": {"a": {"300 K": 120, "600 K": 120, "900 K": 120}, "c": {"300 K": 140, "600 K": 140, "900 K": 140}}, "undoped_carriers_of_each_sign_per_cm3": {"300 K": 1e+21, "600 K": 1.1e+21, "900 K": 1.3e+21}, "fermi_level_below_the_valence_band_top_eV": {"300 K": [0.33, 0.34, 0.34, 0.41], "600 K": [0.33, 0.33, 0.34, 0.4], "900 K": [0.32, 0.32, 0.33, 0.38]}, "conductivity_mass_in_electron_masses": {"300 K": [0.47, 0.48, 0.49, 0.63], "600 K": [0.55, 0.55, 0.56, 0.72], "900 K": [0.69, 0.69, 0.71, 0.87]}, "seebeck_mass_in_electron_masses": {"300 K": [0.9, 0.89, 0.88, 0.67], "600 K": [0.85, 0.85, 0.84, 0.68], "900 K": [0.8, 0.8, 0.79, 0.66]}, "overlap_of_these_bands_eV": 0.66}, "structure": {"cell": {"a": 6.179, "c": 6.404}, "sites": [["Co", "4f", 0.1561, 0.1561, 0], ["Ga", "4c", 0, 0.5, 0], ["Ga", "8j", 0.3481, 0.3481, 0.2578]], "relaxed_in": "r²SCAN", "starting_structure": "a measured one from the Crystallography Open Database"}, "ground_state": {"method": "r²SCAN", "program": "dft", "energy_above_hull_meV_per_atom": 0, "magnetic_order": "none"}, "notes_on_the_results": {"notes": ["The undoped crystal's own electrons and holes change the coefficient by 10 μV/K or more up to 10²¹ per cm³ at 300 K, up to 10²¹ at 600 K and up to 10²¹ at 900 K, and the second set's often at heavier doping and lower temperature too. Those values, of which some even have their sign reversed, hang on the overlap, and on giving electrons and holes the same relaxation time.", "The bands have an overlap of 0.66 eV, against an overlap of 0.67 eV without spin–orbit coupling. A narrow gap or an overlap can change much with the method, and these results with it.", "Within 0.3 eV of their top, the valence bands have maxima at a point near k = (0.35, 0.35, 0.47) (4 valleys), at A (one valley, 0.06 eV lower) and at a point near k = (0, 0, 0.3) (2 valleys, 0.19 eV lower). Here k is in the reciprocal axes of the conventional cell. Valleys with a barrier of under 15 meV between them count as one.", "If the real crystal has a gap, even HSE06 may leave it too narrow or closed, since the structure was relaxed without one, which can move the bonds that set it.", "The undoped values hang on the overlap, and the coefficient above all on the assumption that electrons and holes have the same relaxation time.", "No doping that was calculated gives the coefficient the carriers' own sign, so they have no power factor."]}, "run_times": {"this_property": ["r²SCAN+SOC single point with band energies, 6 runs (16 atoms, 200 k-points): from 32 s (bands at 24 k-points) to 96 s (bands at 128 k-points) on 16 vCPUs (AMD EPYC), summing to 6.8 min.", "BoltzTraP2, band interpolation and Boltzmann transport (16 atoms, 18 bands, 637 irreducible k-points): 13 s on 4 vCPUs (Intel Xeon).", "BoltzTraP2, band interpolation and search for valleys (16 atoms, 18 bands, 637 irreducible k-points): 10 s on 4 vCPUs (Intel Xeon).", "Together these used 1.8 vCPU-hours."]}}